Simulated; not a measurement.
{"formula": "Bi3SbS6", "space_group": "P2_1/m", "property": "band gap's change with temperature", "method": {"name": "the non-adiabatic theory of Allen, Heine and Cardona, with r²SCAN's electrons and harmonic phonons from displaced atoms in a supercell", "program": "VASP 6.6.1, with our DFT code for the Born charges and the electronic permittivity; UPET 0.3.1 for the learned potentials; phonopy 4.13.0 to test the phonons; and our own scripts for the force constants, the longest polar waves and Fröhlich's estimate", "known_error": "In our tests on tetrahedral group IV, III–V and II–VI semiconductors, 12 slopes near 300 K were typically 12% off measurement, mostly too gentle, and 15 zero-point shifts 40% off (most against the values in Miglio et al., arXiv:2011.12765), mostly too large in size, but other crystals may err far more: in LiH the method missed nearly all of the gap's measured fall from 0 to 300 K."}, "notes": ["Any expansion would have been doubtful here, as the learned potential that gives it has no dispersion, which layers, chains and molecules need.", "The phonons were calculated in one supercell, of 60 atoms and with one wave vector for its electrons, and interpolated to a mesh of 6×20×6, with a correction for longer polar waves.", "A broadening of the levels by 20 meV leaves the polar phonons' part of the slope unsure by about 20%, and usually too steep.", "With Sb and Bi, spin–orbit coupling can change an edge and its shift.", "Each shift, and each change of the cell, is from the static crystal, whose atoms are at rest. A band edge's shift is positive upward in energy. The edges' wave vectors are the ground state's, and a real or warm crystal may order its valleys otherwise. Excitons, spin–orbit coupling and the phonons' anharmonicity are left out.", "The vibrations are calculated without rVV10, in the cell that was relaxed with it.", "In our tests on layered HfS₂ and MoSe₂, the gap's fall from 0 to 300 K at a fixed lattice was a fifth and a half of the measured one (PMC9502516 and PMC8978178), and the expansion made both misses larger.", "Fröhlich's binding, αħω, is what the field of the polar phonons alone would give a carrier at its band edge, and is only for comparison. Its mass is the square of the mean of √m over directions and over the edge's bands, a polar phonon's energy from the edge.", "A band edge's k is in the reciprocal vectors of the cell that is given.", "The remaining notes are on the crystal's structure and ground state.", "Without spin–orbit coupling, the gap in r²SCAN+rVV10 of a compound of Pb, Bi or Po can be far wider than the real one, as it is in PbTe and Bi₂Te₃.", "With spin–orbit coupling a gap in r²SCAN+rVV10 is usually too narrow, so it needn't be nearer the real one than the gap without."], "caution": "Some of these results are doubtful; see the notes after them.", "structure": {"cell": {"a": 11.704, "b": 3.963, "c": 11.736, "beta": 107.53}, "sites": [["Bi", "2e", 0.0379, 0.25, 0.335], ["Bi", "2e", 0.4245, 0.25, 0.8485], ["Bi", "2e", 0.6555, 0.25, 0.571], ["Sb", "2e", 0.8138, 0.25, 0.0152], ["S", "2e", 0.0436, 0.25, 0.8898], ["S", "2e", 0.2293, 0.25, 0.2636], ["S", "2e", 0.3933, 0.25, 0.0678], ["S", "2e", 0.4298, 0.25, 0.6042], ["S", "2e", 0.7494, 0.25, 0.2005], ["S", "2e", 0.8746, 0.25, 0.5114]], "relaxed_in": "r²SCAN+rVV10", "starting_structure": "a calculated one from the Alexandria database"}, "values": {"slope_at_300_K_meV_per_K": null, "zero_point_shift_meV": null, "shift_at_300_K_meV": null}, "ground_state": {"method": "r²SCAN+rVV10", "program": "our DFT code", "energy_above_hull_meV_per_atom": 32, "band_gap_eV": 1.2, "band_gap_with_spin_orbit_eV": 0.9, "magnetic_order": "none"}, "notes_on_the_results": {"notes": ["No value is given.", "In r²SCAN a phonon branch is imaginary or nearly so between the wave vectors that were calculated.", "Either the crystal is close to a distortion or the interpolation fails, and harmonic averages can't be trusted.", "The run's numbers follow all the same, and may be far off.", "At a fixed lattice, zero-point motion moves the valence edge (at a point near k = (0.46, 0.18, −0.42)) by +83 meV and the conduction edge (at a point near k = (0.21, 0, −0.06)) by −48, and so the gap by −130.", "At 300 K these are +133, −117 and −250 meV.", "For comparison, the long-range field of polar phonons alone would bind a hole by 46 meV (α = 1.9, with ⟨√m⟩² = 1.2 electron masses), and an electron by 24 meV (α = 0.98, with ⟨√m⟩² = 0.32 electron masses).", "That is Fröhlich's αħω, with ε∞ = 11.5, ε₀ = 70.3 and a mean polar phonon of 25 meV.", "The phonons' mean energy is 19 meV.", "The atoms' root mean square displacements along one axis at 0 and 300 K are, in pm: S 5.7 and 13.9; Sb 4.6 and 15.7; Bi 3.9 and 14.6.", "The thermal expansion is left out, since in the learned potential PET-OMAD, which relaxes the structure in place of DFT, some modes change so steeply with strain that the approximation fails by 300 K, as it does near a soft mode or in a very anharmonic crystal.", "Taken at face value it gives a mean linear coefficient of 21.0 × 10⁻⁶/K.", "Without the expansion there are no totals.", "At a fixed lattice, the gap changes by −0.559 meV/K near 300 K.", "None of these shifts is settled.", "Halving that mesh moves the shifts at 0 and 300 K by 23 and 3 meV, and the slope by 0.08 meV/K.", "The valence edge's shift was taken 0.08 Å⁻¹ from it, at the nearest point that the sums' meshes hold, which makes it less sure.", "The conduction edge's shift was taken 0.09 Å⁻¹ from it, at the nearest point that the sums' meshes hold, which makes it less sure.", "Some phonons come out imaginary or next to zero from the interpolation, and the imaginary ones are left out.", "A second run, in a wider supercell, could outlast the 20 hours that a run is given here.", "In VASP's runs for the vibrations, the gap between the wave vectors of the ground state's edges is 1.21 eV before any shift.", "The modes that slide and bend the layers are therefore rough, and so is the slope, which they feed."]}, "run_times": {"this_property": ["Our DFT code, r²SCAN single point (20 atoms, 48 k-points): 18 s on 4 vCPUs (AMD EPYC).", "Our DFT code, r²SCAN DFPT permittivity and Born charges with their ground state (20 atoms, 48 k-points, further k-points of its own for the field's response): 11 min on 4 vCPUs (Intel Xeon 6975P-C).", "The learned potential PET-OMAD, relaxation, and quasi-harmonic phonons in supercells (20-atom unit cell): 2.1 min on 16 vCPUs (AMD EPYC).", "Our DFT code, r²SCAN+rVV10 single point with band energies, 2 runs (20 atoms, 18 k-points, bands at 1 k-point): 12 to 13 s each on 4 vCPUs (AMD EPYC).", "Our DFT code, r²SCAN+rVV10 single point with band energies, 3 runs (20 atoms, 18 k-points): from 8 s to 11 s (both of those: bands at 33 k-points) on 16 vCPUs (AMD EPYC), summing to 28 s."]}}